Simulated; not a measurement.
{"formula": "Cs3Bi(PO4)2", "space_group": "P-3m1", "property": "relaxed structure and formation energy", "method": {"name": "r²SCAN", "program": "dft", "known_error": "On oxides and halides in our tests, it missed measured formation enthalpies by 0.07 eV per atom and volumes by 1% on average. Its competing phases and elements may have used any of our builds. Put on one zero, their energies agreed within 0.13 meV per atom in nine of ten, but about one magnetic run in fifty ended in another state."}, "notes": ["A learned potential took the relaxation's first steps, and DFT finished it. No distortion of lower symmetry was looked for, except any that an order of spins or orbitals brings, so the crystal may be unstable against one.", "The values with spin–orbit coupling rest on a further run, with no atom moved. All the others leave it out. In our tests on four compounds of Pb, formation energies lay 0.12 eV per atom below measured enthalpies on average without the coupling, and 0.03 below with it.", "The hull is built from a list of measured and predicted phases of these elements, in the same method. Most of those were relaxed by a learned potential and then loosely by DFT, which in a few left the potential's cell as it was.", "Without spin–orbit coupling, which lowers free atoms of Tl, Pb, Bi and Po, the cohesive energy is too high.", "A label such as Cs1 counts that element's sites, in the structure's order.", "The formation energy is relative to bcc Cs, rhombohedral Bi, black P (measured enthalpies usually start from red P or else from white P, which lies higher) and O₂ molecules.", "With spin–orbit coupling a gap in r²SCAN is usually too narrow, so it needn't be nearer the real one than the gap without."], "structure": {"cell": {"a": 5.862, "c": 8.64}, "sites": [["Cs", "1a", 0, 0, 0], ["Cs", "2d", "1/3", "2/3", 0.2316], ["Bi", "1b", 0, 0, 0.5], ["P", "2d", "1/3", "2/3", 0.7167], ["O", "2d", "1/3", "2/3", 0.893], ["O", "6i", 0.1888, 0.8112, 0.6571]], "relaxed_in": "r²SCAN", "before_relaxation": {"source": "a calculated one, made by putting other elements into a structure from the Materials Project or the Crystallography Open Database and relaxing it with the learned potential PET-OMat", "space_group": "P-3m1", "cell": {"a": 5.899, "c": 8.817}, "sites": [["Cs", "1a", 0, 0, 0], ["Cs", "2d", "1/3", "2/3", 0.2279], ["Bi", "1b", 0, 0, 0.5], ["P", "2d", "1/3", "2/3", 0.7154], ["O", "2d", "1/3", "2/3", 0.8899], ["O", "6i", 0.188, 0.812, 0.6572]]}}, "values": {"formation_energy_eV_per_atom": -2.256, "energy_above_hull_meV_per_atom": 17, "cohesive_energy_eV_per_atom": 4.67, "band_gap_eV": 4.24, "gap_is_direct": false, "least_direct_gap_eV": 4.31, "density_g_per_cm3": 5.15, "volume_Å3_per_atom": 18.37, "magnetic_order": "none", "formation_energy_with_spin_orbit_eV_per_atom": -2.213, "band_gap_with_spin_orbit_eV": 3.43, "least_direct_gap_with_spin_orbit_eV": 3.51, "dimensions_of_bonding": 3, "is_polar": false, "nearest_neighbours_Å": {"P–O": 1.52, "Bi–O": 2.35, "Cs–O": 2.93}, "neighbours": {"Cs1": "12 O (6 at 3.51 and 6 at 3.53 Å)", "Cs2": "7 O (1 at 2.93 and 6 at 3.09 Å) [3 more O at 3.55 Å]", "Bi": "6 O at 2.35 Å [BiO₆ octahedron]", "P": "4 O (1 at 1.52 and 3 at 1.56 Å)", "O1": "1 P at 1.52 Å and 7 Cs (1 at 2.93, 3 at 3.51 and 3 at 3.55 Å)", "O2": "1 P at 1.56 Å, 1 Bi at 2.35 Å (P–O–Bi 164°) and 3 Cs (2 at 3.09 and 1 at 3.53 Å)"}, "shortest_distances_of_other_pairs_Å": {"Cs–P": 3.41, "Cs–Cs": 3.93}, "lowest_mixture_of_other_formulas": [{"formula": "Cs2Bi3O(PO4)3", "space_group": "P-1", "share_of_atoms": 0.5, "formation_energy_eV_per_atom": -2.121, "structure_is_by_analogy": true}, {"formula": "Cs4P2O7", "space_group": "P6_3/mmc", "share_of_atoms": 0.309, "formation_energy_eV_per_atom": -2.413, "structure_is_by_analogy": true}, {"formula": "Cs3PO4", "space_group": "Pnma", "share_of_atoms": 0.191, "formation_energy_eV_per_atom": -2.348, "structure_is_from": "the Materials Project"}], "energy_above_that_mixture_meV_per_atom": -1}, "notes_on_the_results": {"notes": ["Through its 6 O, Bi shares corners with 6 P. Through its 4 O, P shares corners with 3 Bi. That count leaves out Cs.", "The crystal lies 17 meV per atom above another structure of this formula, one built by analogy with a form of Cs₃GdP₂O₈, in space group P2_1. That structure has a formation energy of −2.272 eV per atom and 19.7 Å³ per atom, and is listed with 56 atoms in its primitive cell. On its own mesh of k-points, that structure's gap is 4.6 eV in r²SCAN.", "No moments survive from a start with parallel spins.", "The band gap is indirect, from H to A. The least direct gap lies at A.", "Without spin–orbit coupling, a wide gap in r²SCAN of an oxide of Bi is typically within about 10% of the measured edge of absorption."]}, "run_times": {"relaxation_and_ground_state": ["The learned potential PET-MAD, first guess at the structure, which DFT may not use (14 atoms): 11 s on 4 vCPUs (Intel Xeon).", "r²SCAN single point, 3 runs (14 atoms): from 5 s (36 k-points) to 11 s (240 k-points) on 4 vCPUs, summing to 25 s.", "r²SCAN relaxation (14 atoms, 36 k-points, 6 steps): 24 s on 4 vCPUs (Intel Xeon).", "r²SCAN single point with band energies, 3 runs (14 atoms, 36 k-points): from 5 s (bands at 6 k-points) to 14 s (bands at 47 k-points) on 4 vCPUs (AMD EPYC), summing to 27 s.", "r²SCAN+SOC single point with band energies, 2 runs (14 atoms, 36 k-points): 5 s (bands at 9 k-points) and 7 s (with a search for the band edges over many further k-points) on 16 vCPUs (AMD EPYC).", "Together these used 9.0 vCPU-minutes."]}}